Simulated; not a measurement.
{"formula": "MoP4O12", "space_group": "C2/c", "property": "orbital make-up of the electronic states", "method": {"name": "r²SCAN+U (U = 2.7 eV on Mo), with Löwdin's projections of the states", "program": "our DFT code", "known_error": "In our tests on eleven compounds of Cr to Ni, VASP's U, which acts on other orbitals than our DFT code's, gave the d states 1 to 9 points more of the valence edge, in one made the lowest empty state another band's, and moved the d states' centre up by up to 0.4 eV and the anion's p down by up to 0.6 in the five where those were compared, while another choice of orbitals often changes a share by 10 to 60% of itself."}, "notes": ["Our DFT code projects the states on free atoms' orbitals, made orthogonal by Löwdin's method, and our own script averages over energy, so counts and shares are approximate.", "A shell's centre is the mean energy of the middle 80% of its filled states, over all its element's atoms, and its marks are the means around their 10% and 90% points. Its count includes its share of the bonds, so a formally empty shell has one too.", "Energies are from the valence-band top, and states are counted down to −12 eV. A shell may have gaps between its marks, so its centre is a mean and needn't be a level. Weight in a distant band can pull a mark far out, and the centre too.", "The U lowers the filled states of the shell that it acts on and raises the empty ones, so these figures depend on its size.", "The shares of the highest filled and the lowest empty state are means over any states that are degenerate with them. Those within 0.3 eV can differ, since a flatter band nearby can outweigh that state.", "The rest of the states lies in shells that aren't named, such as most elements' outer s, or in no orbital, as between the atoms. Most metals' empty p shells aren't projected on, so their neighbours' counts and shares take in part of that weight.", "The remaining notes are on the crystal's structure and ground state.", "The gap in r²SCAN+U may be too narrow, but a U on Mo or W can also open a gap in a crystal that is really a metal.", "r²SCAN+U can choose the wrong magnetic order, or give one to a crystal that really has none."], "caution": "Some of these results are doubtful; see the notes after them.", "values": {"filled_shells": {"Mo 4d": {"electrons_per_atom": 3.7, "centre_eV": -3.65, "lower_mark_eV": -7.7, "upper_mark_eV": -0.1}, "P 3p": {"electrons_per_atom": 1.1, "centre_eV": -6.58, "lower_mark_eV": -10.8, "upper_mark_eV": -1.9}, "O 2p": {"electrons_per_atom": 5.0, "centre_eV": -3.88, "lower_mark_eV": -8.4, "upper_mark_eV": -1.1}}, "shares_within_0.3_eV_of_the_valence_band_top_percent": {"Mo 4d": 47, "O 2p": 47, "P 3p": 2, "the rest": 4}, "shares_within_0.3_eV_of_the_conduction_band_bottom_percent": {"Mo 4d": 69, "O 2p": 25, "P 3p": 2, "the rest": 4}, "shares_of_the_highest_filled_state_percent": {"Mo 4d": 48, "O 2p": 47, "P 3p": 2, "the rest": 3}, "shares_of_the_lowest_empty_state_percent": {"Mo 4d": 70, "O 2p": 24, "P 3p": 3, "the rest": 4}}, "structure": {"cell": {"a": 11.911, "b": 8.335, "c": 9.956, "beta": 117.98}, "sites": [["Mo", "4c", 0.25, 0.25, 0], ["P", "8f", -0.0128, 0.2381, 0.0252], ["P", "8f", 0.1805, 0.0024, 0.6993], ["O", "8f", 0.0369, 0.3804, 0.4099], ["O", "8f", 0.0533, 0.0947, 0.1499], ["O", "8f", 0.0658, 0.2451, 0.9391], ["O", "8f", 0.1435, 0.1503, 0.5875], ["O", "8f", 0.2229, 0.0611, 0.8586], ["O", "8f", 0.2248, 0.4025, 0.8224]], "relaxed_in": "r²SCAN+U (U = 2.7 eV on Mo)", "starting_structure": "a calculated one from the Materials Project"}, "ground_state": {"method": "r²SCAN+U", "program": "our DFT code", "energy_above_hull_meV_per_atom": 33, "magnetic_order": "antiferromagnetic"}, "notes_on_the_results": {"notes": ["What a shell has below the lowest energy that is counted, as in the 2s bands of N, O and F, is left out, so its count can be short. That limit may run through a band here, so the marks and centres of P 3p may depend on it.", "The remaining notes are on the crystal's structure and ground state.", "Another structure of this formula, one from the Materials Project in space group C2/c too but with its atoms arranged differently, lies 23 meV per atom below the crystal.", "The electrons with a U may settle in several states, and this is the lowest that a search found in this cell."]}, "run_times": {"this_property": ["Our DFT code, r²SCAN+U single point with density of states (34 atoms, 4×4×4 k-mesh, 9×9×9 k-mesh for the density of states, spin-polarised): 5.0 min on 16 vCPUs (AMD EPYC)."]}}